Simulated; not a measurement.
{"formula": "C4H5ClN2O4", "space_group": "P2_1/c", "property": "orbital make-up of the electronic states", "method": {"name": "r²SCAN+rVV10, with Löwdin's projections of the states", "program": "our DFT code", "known_error": "In our tests on 61 crystals, our DFT code and VASP agreed within 0.05 eV on a centre and 1 point on a share nine times in ten, but another choice of orbitals often changes a share by 10 to 60% of itself, and typically moves a centre by 0.1 eV, or by 0.3 for an early metal's d and 0.7 for a metal's p."}, "notes": ["Our DFT code projects the states on free atoms' orbitals, made orthogonal by Löwdin's method, and our own script averages over energy, so counts and shares are approximate.", "A shell's centre is the mean energy of the middle 80% of its filled states, over all its element's atoms, and its marks are the means around their 10% and 90% points. Its count includes its share of the bonds, so a formally empty shell has one too.", "Energies are from the valence-band top, and states are counted down to −12 eV. A shell may have gaps between its marks, so its centre is a mean and needn't be a level. Weight in a distant band can pull a mark far out, and the centre too.", "The shares of the highest filled and the lowest empty state are means over any states that are degenerate with them. Those within 0.3 eV can differ, since a flatter band nearby can outweigh that state.", "The rest of the states lies in shells that aren't named, such as most elements' outer s, or in no orbital, as between the atoms.", "The remaining notes are on the crystal's structure and ground state.", "In a crystal of molecules, the gap in r²SCAN+rVV10 was typically 35 to 45% narrower than by G₀W₀ in our tests."], "caution": "Some of these results are doubtful; see the notes after them.", "values": {"filled_shells": {"C 2p": {"electrons_per_atom": 2.8, "centre_eV": -4.76, "lower_mark_eV": -9.9, "upper_mark_eV": -1.5}, "H 1s": {"electrons_per_atom": 0.7, "centre_eV": -6.07, "lower_mark_eV": -10.7, "upper_mark_eV": -3.0}, "O 2p": {"electrons_per_atom": 4.7, "centre_eV": -2.48, "lower_mark_eV": -7.2, "upper_mark_eV": -0.1}, "N 2p": {"electrons_per_atom": 3.3, "centre_eV": -5.26, "lower_mark_eV": -11.1, "upper_mark_eV": -1.1}, "Cl 3p": {"electrons_per_atom": 1.4, "centre_eV": -7.0, "lower_mark_eV": -7.4, "upper_mark_eV": -5.3}}, "shares_within_0.3_eV_of_the_valence_band_top_percent": {"O 2p": 96, "C 2p": 1, "N 2p": 1, "the rest": 1}, "shares_within_0.3_eV_of_the_conduction_band_bottom_percent": {"C 2p": 51, "N 2p": 45, "O 2p": 1, "the rest": 3}, "shares_of_the_highest_filled_state_percent": {"O 2p": 95, "C 2p": 3, "N 2p": 1, "the rest": 1}, "shares_of_the_lowest_empty_state_percent": {"C 2p": 53, "N 2p": 43, "O 2p": 1, "the rest": 3}}, "structure": {"cell": {"a": 5.11, "b": 8.505, "c": 15.074, "beta": 106.65}, "sites": [["C", "4e", 0.0149, 0.1026, 0.1261], ["C", "4e", 0.1351, 0.1862, 0.068], ["C", "4e", 0.1562, 0.6819, 0.3334], ["C", "4e", 0.194, 0.6584, 0.8522], ["H", "4e", 0.0555, -0.0219, 0.1373], ["H", "4e", 0.0917, 0.0274, 0.4212], ["H", "4e", 0.2582, 0.6254, 0.2882], ["H", "4e", 0.2688, 0.1299, 0.0333], ["H", "4e", 0.3227, 0.5827, 0.8249], ["O", "4e", 0.1703, 0.2241, 0.3596], ["O", "4e", 0.3955, 0.6259, 0.1392], ["O", "4e", 0.4305, 0.6376, 0.56], ["O", "4e", 0.4316, 0.1429, 0.7762], ["N", "4e", 0.0677, 0.5912, 0.9078], ["N", "4e", 0.0947, 0.162, 0.5507], ["Cl", "4e", 0.446, 0.2326, 0.8592]], "relaxed_in": "r²SCAN+rVV10", "starting_structure": "a measured one from the Crystallography Open Database"}, "ground_state": {"method": "r²SCAN+rVV10", "program": "our DFT code", "energy_above_hull_meV_per_atom": 763, "magnetic_order": "none"}, "notes_on_the_results": {"notes": ["What a shell has below the lowest energy that is counted, as in the 2s bands of N, O and F, is left out, so its count can be short. That limit may run through a band here, so the marks and centres of H 1s and N 2p may depend on it.", "The remaining notes are on the crystal's structure and ground state.", "Its volume ends 8% smaller than in the measured structure from which it began. The calculation leaves out thermal and zero-point expansion."]}, "run_times": {"this_property": ["Our DFT code, r²SCAN+rVV10 single point with density of states (64 atoms, 45 k-points, 308-point k-mesh for the density of states): 4.3 min on 16 vCPUs (Intel Xeon)."]}}